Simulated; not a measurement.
{"formula": "Ba2RhPt3As4", "space_group": "P-4m2", "property": "relaxed structure and formation energy", "method": {"name": "r²SCAN", "program": "our DFT code", "known_error": "On compounds other than oxides and halides in our tests, it missed measured formation enthalpies by 0.06 eV per atom and volumes by 1.6% on average. Its competing phases and elements may have used any of our builds. Put on one zero, their energies agreed within 0.13 meV per atom in nine of ten, but about one magnetic run in fifty ended in another state."}, "notes": ["A learned potential took the relaxation's first steps, and DFT finished it. No distortion of lower symmetry was looked for, except any that an order of spins or orbitals brings, so the crystal may be unstable against one.", "The values with spin–orbit coupling rest on a further run, with no atom moved. All the others leave it out. In our tests on six compounds, our DFT code and VASP differed by 0.01 eV per atom on average in the coupling's effect on the formation energy.", "The hull is built from a list of measured and predicted phases of these elements, in the same method. Most of those were relaxed by a learned potential and then loosely by DFT, which in a few left the potential's cell as it was.", "In our tests the cohesive energies of 22 transition metals missed by 0.4 eV per atom on average, and a compound carries its elements' errors in proportion.", "The states at the Fermi level are averaged over about 0.1 eV.", "A label such as Pt1 counts that element's sites, in the structure's order.", "The formation energy is relative to bcc Ba, fcc Rh, fcc Pt and black As (not its usual form).", "Our list of phases has no other structure of this formula, so none was compared."], "values": {"formation_energy_eV_per_atom": -0.839, "energy_above_hull_meV_per_atom": 88, "cohesive_energy_eV_per_atom": 4.64, "band_gap_eV": 0.0, "states_at_fermi_level_per_eV_per_atom": 0.56, "unenhanced_sommerfeld_coefficient_mJ_per_K2_per_mol_of_atoms": 1.32, "density_g_per_cm3": 10.03, "volume_Å3_per_atom": 20.9, "magnetic_order": "none", "formation_energy_with_spin_orbit_eV_per_atom": -0.825, "band_gap_with_spin_orbit_eV": 0.0, "states_at_fermi_level_with_spin_orbit_per_eV_per_atom": 0.54, "dimensions_of_bonding": 3, "is_polar": false, "nearest_neighbours_Å": {"Pt–As": 2.54, "Rh–As": 2.57, "Ba–As": 3.36}, "neighbours": {"Ba": "8 As (4 at 3.36 and 4 at 3.50 Å), 2 Rh at 3.43 Å and 7 Pt (2 at 3.43, 4 at 3.50 and 1 at 3.58 Å) [1 more As at 3.75 Å]", "Rh": "4 As at 2.57 Å [RhAs₄ tetrahedron, angles 102 to 125°]", "Pt1": "4 As at 2.57 Å [PtAs₄ tetrahedron, angles 102 to 125°]", "Pt2": "5 As (4 at 2.54 and 1 at 2.72 Å) [distorted PtAs₅ square pyramid]", "As1 and As2": "4 Pt at 2.54 Å and 4 Ba at 3.36 Å", "As3": "2 Rh at 2.57 Å, 3 Pt (2 at 2.57 and 1 at 2.72 Å) and 4 Ba at 3.50 Å"}, "shortest_distances_of_other_pairs_Å": {"Rh–Pt": 3.23, "Pt–Pt": 3.92}, "lowest_mixture_of_other_formulas": [{"formula": "BaPtAs", "space_group": "P2_13", "share_of_atoms": 0.5, "formation_energy_eV_per_atom": -1.157, "structure_is_from": "the Materials Project"}, {"formula": "BaPt4As6", "space_group": "C2/c", "share_of_atoms": 0.333, "formation_energy_eV_per_atom": -0.776, "structure_is_from": "the Materials Project"}, {"formula": "Rh2As", "space_group": "Fm-3m", "share_of_atoms": 0.15, "formation_energy_eV_per_atom": -0.525, "structure_is_from": "the Materials Project"}, {"formula": "Ba2Pt8As", "space_group": "Amm2", "share_of_atoms": 0.017, "formation_energy_eV_per_atom": -0.677, "structure_is_by_analogy": true}], "energy_above_that_mixture_meV_per_atom": 88}, "structure": {"cell": {"a": 4.561, "c": 10.048}, "sites": [["Ba", "2g", 0, 0.5, 0.2545], ["Rh", "1a", 0, 0, 0], ["Pt", "1b", 0.5, 0.5, 0], ["Pt", "2g", 0, 0.5, 0.6112], ["As", "1c", 0.5, 0.5, 0.5], ["As", "1d", 0, 0, 0.5], ["As", "2g", 0, 0.5, 0.8817]], "relaxed_in": "r²SCAN", "before_relaxation": {"source": "a calculated one from the Alexandria database", "space_group": "P-4m2", "cell": {"a": 4.604, "c": 10.082}, "sites": [["Ba", "2g", 0, 0.5, 0.255], ["Rh", "1a", 0, 0, 0], ["Pt", "1b", 0.5, 0.5, 0], ["Pt", "2g", 0, 0.5, 0.612], ["As", "1c", 0.5, 0.5, 0.5], ["As", "1d", 0, 0, 0.5], ["As", "2g", 0, 0.5, 0.8812]]}}, "notes_on_the_results": {"notes": ["Through its 8 As, Ba shares faces with 4 Ba and 5 Pt, edges with 4 Ba, 2 Rh and 2 Pt, and corners with 4 Ba, 4 Rh and 8 Pt. Through its 4 As, Rh shares edges with 4 Ba and 4 Pt, and corners with 8 Ba, 4 Rh (Rh–As–Rh 125°) and 4 Pt. Through its 4 As, Pt1 shares edges with 4 Ba and 4 Rh, and corners with 8 Ba and 8 Pt (Pt–As–Pt 118 to 125°). Through its 5 As, Pt2 shares faces with 5 Ba, edges with 4 Pt, and corners with 4 Ba, 2 Rh and 6 Pt (Pt–As–Pt 118 to 128°).", "No lower state came from starting with parallel or opposed spins."]}, "run_times": {"relaxation_and_ground_state": ["The learned potential PET-MAD, first guess at the structure, which DFT may not use (10 atoms): 10 s on 4 vCPUs (AMD EPYC).", "Our DFT code, r²SCAN single point, 9 runs (10 atoms): from 12 s (200 k-points, light settings) to 30 s (432 k-points) on 4 vCPUs (AMD EPYC), summing to 2.9 min.", "Our DFT code, r²SCAN single point, 3 runs (20 atoms, spin-polarised, light settings): from 21 s (98 k-points) to 40 s (128 k-points) on 16 vCPUs (AMD EPYC), summing to 84 s.", "Our DFT code, r²SCAN relaxation, 2 runs (10 atoms, 5 steps): 15 s (192 k-points) and 19 s (432 k-points) on 16 vCPUs (AMD EPYC).", "Our DFT code, r²SCAN single point with band energies (10 atoms, 216 k-points, bands at 121 k-points): 19 s on 16 vCPUs (AMD EPYC).", "Our DFT code, r²SCAN single point with density of states (10 atoms, 147 k-points, 1,176-point k-mesh for the density of states): 23 s on 16 vCPUs (AMD EPYC).", "Our DFT code, r²SCAN+SOC single point with density of states (10 atoms, 147 k-points, 1,176-point k-mesh for the density of states): 47 s on 16 vCPUs (AMD EPYC).", "Together these used 67 vCPU-minutes."]}}